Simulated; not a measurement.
{"formula": "SrTa2O6", "space_group": "Pnma", "property": "relaxed structure and ground state", "method": {"name": "MS2", "program": "VASP 6.6.1", "in_general": "The crystal is relaxed with density functional theory in VASP, a plane-wave PAW code, using MS2, a meta-GGA functional, with spin. DFT starts from a learned potential's guess (PET-MAD or PET-OMat) where that lies near the starting structure, and from the starting structure too where the guess goes far. A few collinear magnetic orders are tried wherever a moment survives, and the relaxation keeps the starting symmetry unless such an order lowers it. All this is at 0 K, for perfectly ordered crystals, without zero-point energy, spin–orbit coupling, a Hubbard U or long-range dispersion forces. VASP gives the energies, forces and stresses, and our own optimiser moves the atoms and the cell, with the stress corrected for the finite cutoff. In our tests, runs on one structure settled in states up to 0.17 eV per atom apart, and volumes were up to 8% too small."}, "structure": {"cell": {"a": 11.021, "b": 7.63, "c": 5.618}, "sites": [["Sr", "4c", 0.0405, 0.25, 0.0389], ["Ta", "8d", 0.1421, 0.5042, 0.5362], ["O", "4c", 0.1462, 0.25, 0.4686], ["O", "4c", 0.3702, 0.25, 0.1391], ["O", "8d", 0.0238, 0.5341, 0.2814], ["O", "8d", 0.2137, 0.0496, 0.8585]], "relaxed_in": "MS2", "starting_structure": "a measured one from the Crystallography Open Database", "before_relaxation": {"space_group": "Pnma", "cell": {"a": 11.013, "b": 7.632, "c": 5.621}, "sites": [["Sr", "4c", 0.0387, 0.25, 0.0377], ["Ta", "8d", 0.1426, 0.5042, 0.5362], ["O", "4c", 0.143, 0.25, 0.469], ["O", "4c", 0.371, 0.25, 0.141], ["O", "8d", 0.025, 0.533, 0.28], ["O", "8d", 0.215, 0.049, 0.859]]}}, "values": {"volume_Å3_per_atom": 13.12, "density_g_per_cm3": 7.67, "formation_energy_eV_per_atom": -3.066, "band_gap_eV": 3.57, "least_direct_gap_eV": 3.57, "magnetic_order": "none"}, "measured": ["Measured at an unlisted temperature: a = 11.013 Å, b = 7.632 Å and c = 5.621 Å (Zhurnal Neorganicheskoi Khimii 38, 1071, 1993; COD 1534928). The relaxed volume is the same. In the measured cell, the relaxed fractional coordinates put every atom within 0.04 Å of its measured place."], "notes_on_the_results": {"notes": ["Relaxed SrTa₂O₆: space group Pnma, 36 atoms in the primitive cell, 13.12 Å³ per atom, 7.67 g/cm³", "Neighbours: Sr has 8 O at 2.54 to 2.68 Å [1 more O at 3.41 Å]. Ta has 6 O at 1.91 to 2.12 Å [TaO₆ octahedron, uneven bonds, angles 78 to 100°]. O1 has 2 Ta at 1.98 Å (158° apart) and 1 Sr at 2.68 Å. O2 has 2 Ta at 1.97 Å (145° apart) and 1 Sr at 2.61 Å. O3 has 2 Ta at 1.95 and 2.12 Å (102° apart) and 2 Sr at 2.54 and 2.57 Å. O4 has 2 Ta at 1.91 and 2.02 Å (139° apart) and 1 Sr at 2.65 Å. The shortest Ta–Ta distance is 3.16 Å, Sr–Ta 3.58 Å and Sr–Sr 3.94 Å.", "Formation energy: −3.066 eV per atom, from fcc Sr (space group Fm-3m), bcc Ta (space group Im-3m) and O₂ molecules.", "Magnetism: no moments survive from a start with parallel spins.", "Band gap (MS2): 3.57 eV, direct, at Γ."]}, "run_times": {"this_calculation": ["The learned potential PET-MAD, first guess at the structure, which DFT may not use (36 atoms): 10 s on 4 vCPUs (AMD EPYC).", "VASP, MS2 single point (36 atoms, 12 k-points, spin-polarised, light settings): 28 min on 4 vCPUs (AMD EPYC).", "VASP, MS2 single point (36 atoms, 48 k-points): 7.9 min on 16 vCPUs (AMD EPYC).", "The learned potential PET-OMat, finite-difference Hessian to precondition DFT's relaxation (36 atoms): 12 s on 4 vCPUs (Intel Xeon).", "VASP, MS2 relaxation (36 atoms, 12 k-points, 3 steps): 7.6 min on 16 vCPUs (Intel Xeon).", "VASP, MS2 single point with band energies (36 atoms, 24 k-points, bands at 62 k-points): 19 min on 16 vCPUs (AMD EPYC).", "Together these used 11 vCPU-hours."]}}